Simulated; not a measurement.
{"formula": "RhPdPtSb", "space_group": "P4/nmm", "property": "plasma frequency and Fermi velocity", "method": {"name": "r²SCAN", "program": "The DFT code and BoltzTraP2 26.3.1", "known_error": "In our tests on 28 metals, its plasma frequencies missed the measured ones by 13% in the median and were mostly too high, most of all in the magnets Fe and FeSn, at 1.7 and 2.6 times the measured."}, "notes": ["BoltzTraP2 interpolated the bands from 2484 irreducible k-points. The sums over the Fermi surface are at 300 K, without spin–orbit coupling. The plasma frequency is Drude's, unscreened. All electrons are taken to have one mean free path λ, which isn't calculated. Correlations that make electrons heavier are left out."], "structure": {"origin_choice": 2, "cell": {"a": 4.15, "c": 7.401}, "sites": [["Rh", "2a", 0.75, 0.25, 0], ["Pd", "2c", 0.25, 0.25, 0.2525], ["Pt", "2b", 0.75, 0.25, 0.5], ["Sb", "2c", 0.25, 0.25, 0.7674]], "relaxed_in": "r²SCAN", "starting_structure": "a calculated one from the Alexandria database"}, "values": {"plasma_frequency_eV": 4.39, "rms_fermi_velocity_1e5_m_per_s": 5.54, "resistivity_times_mean_free_path_1e-16_ohm_m2": 15.3, "lowest_plasma_frequency_eV": 3.9, "highest_plasma_frequency_eV": 5.23, "resistivity_times_mean_free_path_along_best_axis_1e-16_ohm_m2": 10.6, "resistivity_times_mean_free_path_along_worst_axis_1e-16_ohm_m2": 19.6}, "ground_state": {"method": "r²SCAN", "program": "dft", "energy_above_hull_meV_per_atom": 84, "magnetic_order": "none"}, "notes_on_the_results": {"notes": ["The plasma frequency is 3.90 eV in the ab plane and 5.23 along c, with a root mean square of 4.39. On their own k-mesh, these sums have 0.38 states per eV and atom at the Fermi level.", "The resistivity times λ is 19.6 × 10⁻¹⁶ Ω m² in the ab plane and 10.6 along c, with a harmonic mean of 15.3."]}, "run_times": {"this_property": ["r²SCAN single point with band energies, 2 runs (8 atoms, 384 k-points): 29 s (bands at 72 k-points) and 43 s (bands at 160 k-points) on 4 vCPUs (Intel Xeon).", "r²SCAN single point with band energies, 8 runs (8 atoms, 384 k-points): from 7 s (bands at 390 k-points) to 31 s (bands at 1,242 k-points) on 16 vCPUs, summing to 2.1 min.", "BoltzTraP2, band interpolation and Boltzmann transport, 5 runs (8 atoms): from 6 s (5 bands, 72 irreducible k-points) to 60 s (6 bands, 2,484 irreducible k-points) on 4 vCPUs (AMD EPYC), summing to 93 s.", "Together these used 44 vCPU-minutes."]}}